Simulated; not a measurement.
{"formula": "KGd(SeO4)2", "space_group": "P-3m1", "property": "magnetic ground state among collinear orders", "method": {"name": "r²SCAN", "program": "dft", "known_error": "On compounds whose moments are Gd's in our tests, it told rightly whether a magnet has a net moment or is an antiferromagnet in 74 of 88, and gave a net moment to 14 of the 68 antiferromagnets. Its competing phases and elements may have used any of our builds. Put on one zero, their energies agreed within 0.13 meV per atom in nine of ten, but about one magnetic run in fifty ended in another state."}, "notes": ["The moments are spins alone, and a site's is that within a sphere whose radius is about 0.4 of its atom's shortest bond.", "The gap in r²SCAN is typically 20 to 30% too narrow, by our tests."], "caution": "Some of these results are doubtful; see the notes after them.", "structure": {"cell": {"a": 5.682, "c": 7.596}, "sites": [["K", "1a", 0, 0, 0], ["Gd", "1b", 0, 0, 0.5], ["Se", "2d", "1/3", "2/3", 0.2304], ["O", "2d", "1/3", "2/3", 1.0184], ["O", "6i", 0.1771, 0.8229, 0.3092]], "relaxed_in": "r²SCAN", "starting_structure": "a calculated one from the Open Quantum Materials Database"}, "values": {"magnetic_order": "ferromagnetic", "kind_of_order_is_decided_in_this_method": false, "net_moment_μB_per_formula_unit": 7.0, "magnetisation_T": 0.38, "site_moments_μB": {"Gd": 6.85}, "list_of_orders": [{"order": "spins opposed in 2/3 of the Gd–Gd pairs at 5.68 Å and all at 7.60 Å", "energy_meV_per_magnetic_atom": -0.1}, {"order": "spins opposed in 2/3 of the Gd–Gd pairs at 5.68 Å and none at 7.60 Å", "energy_meV_per_magnetic_atom": -0.1}, {"order": "spins opposed in none of the Gd–Gd pairs at 5.68 Å and all at 7.60 Å", "energy_meV_per_magnetic_atom": 0.0}, {"order": "parallel spins", "energy_meV_per_magnetic_atom": 0}]}, "ground_state": {"method": "r²SCAN", "program": "dft", "energy_above_hull_meV_per_atom": 0}, "notes_on_the_results": {"notes": ["By their coarse meshes of k-points, the list's energies can be several meV off.", "The lowest orders that were compared lie within 1 meV per magnetic atom of each other, so in this method the crystal would order only below about 10 K, if at all, unless other pairs of spins couple more strongly.", "The magnetic order is undecided, since the lowest states are too close to rank with confidence. One of them has opposed spins and no net moment, and the values are for another.", "No state is clearly lower than this one, of those found from four collinear starts. The list's distances and energies, per Gd, are from rougher runs with fewer k-points, on the structure relaxed from parallel spins. With the full k-points, and relaxed only where that promised a gain, the best other state lies 0.1 meV per Gd lower. That is so slight that parallel spins are shown by convention. The gap depends on the order: in r²SCAN and on the same k-points, another state, with opposed spins and no net moment, has a gap that is 0.11 eV wider."]}}